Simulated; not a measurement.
{"formula": "LiScIn4S8", "space_group": "R3m", "property": "band gap", "method": {"name": "HSE06, without phonons or spin–orbit coupling, but for the values that name the coupling", "program": "dft", "known_error": "In our tests on 150 semiconductors to which it gave 1 to 4 eV, HSE06 missed the measured gap by 0.3 eV on average, and was up to about 1 eV too narrow in ionic ones."}, "values": {"band_gap_eV": 1.85, "gap_type": "direct", "valence_top_at": "Γ", "conduction_bottom_at": "Γ", "least_direct_gap_eV": 1.85, "band_gap_with_spin_orbit_eV": 1.85}, "structure": {"cell": {"a": 7.642, "c": 18.596}, "sites": [["Li", "3a", 0, 0, 0], ["Sc", "3a", 0, 0, 0.3671], ["In", "3a", 0, 0, 0.7525], ["In", "9b", 0.1587, 0.8413, 0.2116], ["S", "3a", 0, 0, 0.1318], ["S", "3a", 0, 0, 0.6167], ["S", "9b", 0.1537, 0.8463, 0.4604], ["S", "9b", 0.1738, 0.8262, 0.9588]], "relaxed_in": "r²SCAN", "starting_structure": "a calculated one from the Alexandria database"}, "ground_state": {"method": "r²SCAN", "program": "dft", "energy_above_hull_meV_per_atom": 12, "band_gap_eV": 1.4, "magnetic_order": "none"}, "notes_on_the_results": {"notes": ["Spin–orbit coupling doesn't change the gap in r²SCAN on this structure, and so is taken not to change HSE06's."]}, "run_times": {"this_property": ["HSE06 single point with band energies (14 atoms, 4×4×4 k-mesh, bands at 1 k-point): 47 s on 16 vCPUs (Intel Xeon).", "r²SCAN+SOC single point with band energies (14 atoms, 3×3×3 k-mesh, with a search for the band edges over many further k-points): 29 s on 16 vCPUs (Intel Xeon).", "Together these used 20 vCPU-minutes.", "Of these, the runs added for a study of the band edges with spin–orbit coupling (methods run: r²SCAN+SOC) used 7.7 vCPU-minutes.", "A calculation may also rest on runs that weren't added for it."]}}